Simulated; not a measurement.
{"formula": "SrCa4O5", "space_group": "C2/m", "property": "point defect", "of": {"defect": "La on Ca's site", "site": ["Ca", "4i", 0.399, 0, 0.5952]}, "method": {"name": "r²SCAN supercell at one k-point, searched from several starting structures in PBEsol, corrected for its size, and set against HSE06's band edges", "program": "VASP 6.6.1, with our DFT code for the band edges and the permittivity, and pydefect 0.10.1 for the correction"}, "notes": ["Charges from +1 to −1 were calculated, in a supercell of 80 atoms whose images lie 10.9 Å apart. There, at one mean-value k-point, away from Γ, VASP relaxed eleven defect structures with PBEsol, and then, with r²SCAN, the best at each charge that the defect held. A relaxation stops, often at its first step in the second functional, once it is predicted to gain under 4 meV more in the first or 8 meV in the second, and that gain is counted. One that runs out of steps may have up to 50 meV left. The size correction (after Kumagai and Oba) uses a static permittivity of 15.0 to 16.1 by axis. Of two sites it is on the one that is lowest at a charge of +1, by 0.00 eV in PBEsol. Its other charges were started only there, and on another site its levels may differ.", "The remaining notes are on the crystal's structure and ground state.", "The gap in r²SCAN is typically 20 to 30% too narrow, by our tests."], "caution": "Some of these results are doubtful; see the notes after them.", "values": {"host_band_gap_eV": 5.16, "stable_charges": [1, 0], "further_charges_may_be_stable": true, "transition_levels": [{"charges": "+1/0", "above_valence_band_eV": null, "below_conduction_band_eV": null}], "formation_energy_with_fermi_level_at_valence_band_top_eV": {"+1": -3.81, "0": null}, "formation_energy_with_fermi_level_in_mid_gap_eV": -1.22, "growth_for_these_energies": {"favours_the_defect": "most", "chemical_potentials_from_elements_at_0_K_eV": {"La": -0.28, "Ca": -0.49}, "in_equilibrium_with": ["the phases into which the crystal would decompose, in its place", "elemental Sr", "solid CaO from the Materials Project", "solid SrO from the Materials Project", "solid La₂O₃ from the Materials Project"]}, "unpaired_electrons": {"+1": 0, "0": 1}}, "structure": {"cell": {"a": 11.429, "b": 3.44, "c": 8.452, "beta": 119.49}, "sites": [["Sr", "2a", 0, 0, 0], ["Ca", "4i", 0.1979, 0, 0.7962], ["Ca", "4i", 0.399, 0, 0.5952], ["O", "2c", 0, 0, 0.5], ["O", "4i", 0.2039, 0, 0.3082], ["O", "4i", 0.3951, 0, 0.1074]], "relaxed_in": "r²SCAN", "starting_structure": "a calculated one from the Alexandria database"}, "ground_state": {"method": "r²SCAN", "program": "our DFT code", "energy_above_hull_meV_per_atom": 20, "magnetic_order": "none"}, "notes_on_the_results": {"notes": ["Aligned by the mean electrostatic potential, HSE06's valence-band top lies 0.73 eV below r²SCAN's, and its conduction-band bottom 0.37 eV above r²SCAN's, whose gap is 4.06 eV with the supercell's settings. Unless it is said below, a deep level stays put while those edges move, so its depth changes by that edge's shift.", "It isn't known whether the defect can turn negative.", "At a charge of +1, it has 6 O at 2.38 to 2.45 Å, where Ca had 6 O at 2.35 to 2.46 Å. At a charge of 0 the defect has the localised electron. 37% of its orbital is on one La, with 17% in all on two Sr and 7% on one Ca nearby. The La's 6 bonds to O, of 2.38 to 2.45 Å, lengthen by 0.05 Å.", "These energies put the crystal 20 meV per atom above its competing phases of other formulas, which is within the functional's error, so it is taken as level with them, which narrows the chemical potentials' range or fixes them.", "The following capture's numbers are only for information, and aren't settled, since the energy of one of its two charges isn't. At a charge of 0 the defect can capture a hole from the valence-band top, which frees 4.76 eV. The atoms then move, by 1.5 amu^½ Å in mass-weighted distance, and give 0.72 eV to phonons, so the emission peaks at 4.04 eV. Of that relaxation, 0.38 eV is the correction for the cell's size, mostly for the ions' polarisation beyond it. The motion and its forces are only those within the cell. By the forces that set off that motion, the phonons' mean energy is 54 meV, and so the Huang–Rhys factor is 13. That makes the band 0.46 eV wide at half its height in the cold, and 0.53 eV at 300 K. The two states' parabolas cross 5.7 eV up, which is the classical barrier to capture without light. Any error in HSE06's gap passes into these energies.", "Where La has a partly filled d or f shell, its levels are less sure, since r²SCAN misplaces such a shell. At a charge of −1 the extra electrons spread widely from each of the search's usual starting structures that settled in PBEsol, whose conduction band lies too low. So four distorted starting structures were relaxed again at a k-point where that band lies 0.59 eV higher. None gave a settled structure with those electrons localised in the gap. A DX centre isn't ruled out.", "At a charge of 0 the electron settles on La, whose empty 4f levels r²SCAN puts too low, so that charge's energy and levels aren't settled.", "These numbers aren't settled, and are only for information. With the Fermi level at the valence-band top, the formation energy came out at 0.95 eV at a charge of 0. A localised carrier's energy is from an orbital of the distorted cell without it, and moves with its band edge from r²SCAN to HSE06. Counted from the valence-band top, the runs put the level (+1/0) at 4.76 eV.", "O₂ is taken as no richer than at 1000 K and 1 bar, and all else is at 0 K. With the Fermi level less than 3.81 eV above the valence-band top its energy is below zero, so it would form until it had pushed the Fermi level back.", "Only the nearest neighbours are listed, so longer bonds may be left out. HSE06 often makes so wide a gap too narrow, by a few tenths of an eV or, in the widest, by over 2 eV, so levels may lie further from one edge or both than is given, and one just inside the true gap may be missed. The edges' error also passes into the formation energies of charged states, and of those with a shallow or localised carrier."], "on_the_method": {"known_error": "Twenty donors' levels were 0.15 eV from measured ones on average, but the seven deeper than 0.1 eV were 0.4 off and the worst 1.4; formation energies were 0.5 eV off for Schottky and Frenkel pairs, nearly all in halides, and a like calculation of neutral oxygen vacancies was 0.8 eV off."}}, "run_times": {"this_property": ["Our DFT code, r²SCAN single point (10 atoms, 81 k-points): 8 s on 4 vCPUs (AMD EPYC).", "Our DFT code, HSE06 single point (10 atoms, 36 k-points): 27 s on 16 vCPUs (AMD EPYC).", "Our DFT code, r²SCAN single point with band energies (10 atoms, 144 k-points, bands at 4 k-points): 10 s on 4 vCPUs (AMD EPYC).", "Our DFT code, r²SCAN DFPT Γ-point phonons, permittivity and Born charges with their ground state (10 atoms, 81 k-points, further k-points of its own for the field's response): 19 s on 16 vCPUs (AMD EPYC).", "pydefect, finite-size charge corrections, 17 runs: 1 to 3 s each on 4 vCPUs, summing to 36 s.", "Its runs, timed or not, include those on the perfect crystal, and any on an element, but not those behind its hull of competing phases."]}}